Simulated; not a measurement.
{"formula": "Ag2HgSnS4", "space_group": "I-42m", "property": "band gap", "method": {"name": "HSE06, without phonons or spin–orbit coupling, but for the values that name the coupling", "program": "dft", "known_error": "In our tests on 80 compounds of Cu or Ag, HSE06 missed the measured gap by 0.35 eV on average, and was usually too narrow."}, "notes": ["The change that spin–orbit coupling makes to the gap is from HSE06 made self-consistent with it.", "The remaining notes are on the crystal's structure and ground state.", "The ground state's two gaps alone don't show whether spin–orbit coupling has inverted the bands."], "structure": {"cell": {"a": 5.721, "c": 11.885}, "sites": [["Ag", "4d", 0, 0.5, 0.25], ["Hg", "2a", 0, 0, 0], ["Sn", "2b", 0, 0, 0.5], ["S", "8i", 0.2385, 0.2385, 0.3772]], "relaxed_in": "r²SCAN+rVV10", "starting_structure": "a calculated one from the Alexandria database"}, "values": {"band_gap_eV": 0.95, "gap_type": "direct", "valence_top_at": "Γ", "conduction_bottom_at": "Γ", "least_direct_gap_eV": 0.95, "band_gap_with_spin_orbit_eV": 0.93, "least_direct_gap_with_spin_orbit_eV": 0.93}, "measured": ["Measured on Ag2HgSnS4 (orthorhombic): band gap 1.45 eV (77 K).", "Measured on Ag2HgSnS4 (wurtzite-stannite, Pmn21): band gap 1.32 eV.", "Measured on Ag2HgSnS4 (orthorhombic): band gap 1.38 eV (298 K)."], "ground_state": {"method": "r²SCAN+rVV10", "program": "dft", "energy_above_hull_meV_per_atom": 21, "band_gap_eV": 0.27, "band_gap_with_spin_orbit_eV": 0.24, "magnetic_order": "none"}, "run_times": {"this_property": ["HSE06 single point with band energies, 2 runs (8 atoms, 75 k-points): 28 s (bands at 2 k-points) and 38 s (bands at 3 k-points) on 16 vCPUs (AMD EPYC).", "HSE06 single point (8 atoms, 75 k-points): 20 s on 16 vCPUs (AMD EPYC).", "HSE06+SOC single point (8 atoms, 75 k-points): 1.7 min on 16 vCPUs (AMD EPYC).", "HSE06+SOC single point with band energies (8 atoms, 75 k-points, bands at 3 k-points): 3.1 min on 16 vCPUs (AMD EPYC).", "Together these used 99 vCPU-minutes."]}}